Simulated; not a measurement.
{"formula": "C28H24O4", "space_group": "P-1", "property": "band gap", "method": {"name": "HSE06, without phonons or spin–orbit coupling, but for the values that name the coupling", "program": "dft", "known_error": ""}, "notes": ["Coordinates of k are in the reciprocal axes of the conventional cell."], "values": {"band_gap_eV": 3.08, "gap_type": "indirect", "valence_top_at": "zone-boundary point k = (0, 0.5, 0.5)", "conduction_bottom_at": "zone-boundary point k = (0, 0, 0.5)", "least_direct_gap_eV": 3.11, "least_direct_gap_at": "Γ", "band_gap_with_spin_orbit_eV": 3.08}, "structure": {"cell": {"a": 5.416, "b": 8.101, "c": 12.174, "alpha": 87.59, "beta": 79.99, "gamma": 86.54}, "sites": [["C", "2i", 0.0246, 0.3202, 0.3501], ["C", "2i", 0.0194, 0.3148, 0.1414], ["C", "2i", 0.0651, 0.7324, 0.7412], ["C", "2i", 0.1389, 0.7369, 0.9398], ["C", "2i", 0.2171, 0.4348, 0.3638], ["C", "2i", 0.26, 0.8407, 0.699], ["C", "2i", 0.2791, 0.8502, 0.5854], ["C", "2i", 0.281, 0.8945, 0.3137], ["C", "2i", 0.2888, 0.2981, 0.7662], ["C", "2i", 0.3197, 0.838, 0.2055], ["C", "2i", 0.3262, 0.2403, 0.6584], ["C", "2i", 0.4353, 0.9322, 0.4935], ["C", "2i", 0.4597, 0.8581, 0.382], ["C", "2i", 0.4646, 0.2582, 0.8353], ["H", "2i", 0.0625, 0.692, 0.0234], ["H", "2i", 0.1479, 0.8718, 0.9375], ["H", "2i", 0.1317, 0.5535, 0.3947], ["H", "2i", 0.1134, 0.97, 0.3445], ["H", "2i", 0.1199, 0.3731, 0.7963], ["H", "2i", 0.1799, 0.8695, 0.1531], ["H", "2i", 0.185, 0.2663, 0.606], ["H", "2i", 0.3313, 0.3841, 0.4241], ["H", "2i", 0.332, 0.6858, 0.9165], ["H", "2i", 0.337, 0.4577, 0.2839], ["H", "2i", 0.373, 0.9026, 0.7473], ["H", "2i", 0.4343, 0.3036, 0.9195], ["O", "2i", 0.1049, 0.7486, 0.556], ["O", "2i", 0.2059, 0.3946, 0.1107]], "relaxed_in": "r²SCAN+rVV10", "starting_structure": "a measured one from the Crystallography Open Database"}, "ground_state": {"method": "r²SCAN+rVV10", "program": "dft", "energy_above_hull_meV_per_atom": 204, "band_gap_eV": 2.41, "magnetic_order": "none"}, "notes_on_the_results": {"notes": ["Spin–orbit coupling doesn't change the gap in r²SCAN on this structure, and so is taken not to change HSE06's.", "The remaining notes are on the crystal's structure and ground state.", "Its volume ends 7% smaller than in the measured structure from which it began. The calculation leaves out thermal and zero-point expansion."]}, "run_times": {"this_property": ["HSE06 single point with band energies (56 atoms, 24 k-points, bands at 4 k-points): 39 s on 32 vCPUs (Intel Xeon).", "r²SCAN single point, 2 runs (56 atoms): 7 s (24 k-points) and 18 s (84 k-points) on 16 vCPUs (Intel Xeon).", "r²SCAN single point with band energies, 2 runs (56 atoms, 24 k-points): 18 s (bands at 51 k-points) and 55 s (bands at 111 k-points) on 16 vCPUs (Intel Xeon).", "r²SCAN+SOC single point with band energies (56 atoms, 24 k-points, with a search for the band edges over many further k-points): 30 s on 16 vCPUs (Intel Xeon).", "Together these used 55 vCPU-minutes.", "Of these, the runs added for a study of the band edges with spin–orbit coupling (methods run: r²SCAN, r²SCAN+SOC) used 34 vCPU-minutes.", "A calculation may also rest on runs that weren't added for it."]}}